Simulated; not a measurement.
{"formula": "Fe2AlO4", "space_group": "I-4m2", "property": "effective masses", "method": {"name": "r²SCAN+U without spin–orbit coupling or phonons, as the bare bands' conductivity masses, averaged over each edge's carriers at 300 K", "program": "The DFT code and BoltzTraP2 26.3.1", "known_error": "We have no test on magnets, whose masses depend strongly on the functional and the U."}, "notes": ["A carrier's mass is the harmonic mean over directions.", "The distance to the next band is the least at one k-point, among the states within 0.1 eV of the edge.", "The moments are held in their order, which a real crystal may have lost at 300 K. Another order, even of nearly the same energy, can halve or double a heavy mass.", "Values are capped at 50 mₑ. A heavier mass is only rough, and the interpolation's noise can make it far too light.", "These masses can depend strongly on the U, and with the same U two codes differed by a quarter in one of our tests. Real carriers in such a crystal may hop as small polarons, which are left out.", "The remaining notes are on the crystal's structure and ground state.", "In our tests on oxides, the gap in r²SCAN with a U missed measured ones by 0.5 eV on average, and was about as often too wide as too narrow.", "r²SCAN+U can choose the wrong magnetic order, or give one to a crystal that really has none.", "With a U, an order of the d orbitals can distort a crystal far more than it really does."], "caution": "Some of these results are doubtful; see the notes after them.", "structure": {"cell": {"a": 5.88, "c": 8.252}, "sites": [["Fe", "8i", 0.2445, 0, 0.3742], ["Al", "2a", 0, 0, 0], ["Al", "2c", 0, 0.5, 0.25], ["O", "8i", 0.2482, 0, 0.1271], ["O", "8i", 0.2542, 0, 0.6231]], "relaxed_in": "r²SCAN+U (U = 2.5 eV on Fe)", "starting_structure": "a calculated one from the Materials Project"}, "values": {"electron_mass_mₑ": 1.9, "electron_masses_by_direction_mₑ": {"in the ab plane": 1.3, "along c": "over 50"}, "electron_density_of_states_mass_mₑ": 6.0, "effective_density_of_conduction_states_at_300_K_per_cm3": 3.7e+20, "distance_to_the_next_conduction_band_of_its_spin_eV": 0.12, "hole_mass_mₑ": 2.5, "hole_masses_by_direction_mₑ": {"in the ab plane": 1.7, "along c": "over 50"}, "hole_density_of_states_mass_mₑ": 6.8, "effective_density_of_valence_states_at_300_K_per_cm3": 4.5e+20, "distance_to_the_next_valence_band_of_its_spin_eV": 0.0}, "ground_state": {"method": "r²SCAN+U", "program": "dft", "energy_above_hull_meV_per_atom": 62, "magnetic_order": "antiferromagnetic", "kind_of_order_is_decided_in_this_method": false}, "notes_on_the_results": {"notes": ["Electrons: 1.27 mₑ in the ab plane and 210 along c, with a harmonic mean of 1.90. Their density-of-states mass, with all bands and valleys, is 5.96 mₑ. At the edge's own wavevector, the next band of its spin lies 0.40 eV higher. Among the states within 0.1 eV of the edge, that vertical distance falls to about 0.12 eV.", "Holes: 1.67 mₑ in the ab plane and 3000 along c, with a harmonic mean of 2.51. Their density-of-states mass, with all bands and valleys, is 6.85 mₑ. Two bands of one spin meet at the edge.", "HSE06 puts a band edge in another valley, so the masses may differ from these.", "The gap of these bands, 0.14 eV, is well under HSE06's, 0.54, but HSE06 can overstate the gaps of such compounds, so either may be the nearer.", "The real crystal may be a metal, without these band edges.", "The magnetic cell is twice as large as the crystal's primitive cell. That folds the bands, so the next band can be the same one, brought from another wavevector.", "The remaining notes are on the crystal's structure and ground state.", "The crystal's structure is within 0.1 Å of space group Fd-3m.", "The crystal's relaxation began in space group Fd-3m with 14 atoms in the primitive cell, and didn't keep that symmetry.", "Another structure of this formula, one from the Materials Project in space group Imma, which starts out like the crystal and relaxes to a lower minimum, lies 6 meV per atom below the crystal.", "Against the structure on which the magnetic orders were first compared, the lowest one's relaxation shifts atoms by up to 0.04 Å."]}, "run_times": {"this_property": ["r²SCAN+U single point with band energies, 6 runs (28 atoms, 300 k-points, spin-polarised): from 2.3 min (bands at 205 k-points) to 3.7 min (bands at 320 k-points) on 16 vCPUs, summing to 18 min.", "BoltzTraP2, band interpolation and Boltzmann transport (28 atoms, 8 bands, 432 irreducible k-points): 6 s on 4 vCPUs (AMD EPYC).", "Together these used 4.9 vCPU-hours."]}}